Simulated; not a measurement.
{"material": "amorphous Al₅₃Y₄₇ oxynitride with 35% N", "nominal_atomic_percent": {"Al": 23.28, "N": 19.63, "O": 36.45, "Y": 20.64}, "how_its_cells_were_made": "The learned potential PET-MAD-S 1.6 cooled 6 melts of about 99 atoms (starting temperature 3500 to 3900 K) at 78 to 86 K/ps, with its pressure corrected to DFT's, to 45% of their starting temperature, and then to 300 K in a few ps. VASP, in r²SCAN+rVV10 without spin, then relaxed each glass's atoms and volume at 0 K. Springs kept the hot anions from pairing. So fast a quench leaves more disorder than a real glass has, and the composition may really crystallise or unmix.", "cell": "Number 3 of 6. One cell's values scatter about the glass's.", "atoms_in_the_cell": {"Al": 23, "N": 19, "O": 36, "Y": 20}, "structure": {"method": "A learned potential's quench, last relaxed in r²SCAN+rVV10 by our DFT code.", "cubic_cell_side_angstrom": 10.777, "positions_angstrom": {"Al": [[8.26, 1.04, 7.8], [5.08, 10.57, 4.34], [5.23, 2.75, 2.47], [10.34, 0.14, 5.66], [1.87, 7.79, 6.3], [1.91, 10.35, 8.18], [1.18, 6.96, 1.67], [2.64, 9.72, 3.56], [7.05, 0.05, 10.37], [5.46, 3.21, 5.61], [3.84, 7.85, 8.57], [9.1, 7.17, 2.61], [7.84, 8.63, 8.48], [5.96, 2.86, 8.98], [0.14, 8.36, 4.45], [0.14, 2.95, 5.04], [4.86, 10.49, 1.6], [4.27, 7.34, 2.44], [6.98, 8.68, 2.28], [9.39, 7.22, 7.21], [8.1, 8.88, 4.89], [5.7, 8.09, 10.56], [1.92, 10.04, 0.68]], "N": [[9.47, 5.49, 7.85], [3.35, 0.76, 7.9], [7.54, 10.39, 8.64], [1.92, 5.75, 8.83], [6.21, 4.71, 6.48], [4.41, 3.87, 9.03], [2.32, 8.57, 7.89], [7.8, 8.1, 6.65], [0.06, 7.01, 3.2], [4.26, 9.19, 2.87], [5.91, 1.53, 10.24], [0.01, 7.56, 6.13], [7.61, 7.43, 3.78], [2.86, 6.25, 1.91], [1.06, 3.54, 6.56], [6.24, 9.63, 0.77], [9.71, 9.72, 4.41], [1.01, 3.79, 3.6], [1.25, 10.62, 9.89]], "O": [[5.48, 1.01, 2.69], [6.11, 3.35, 3.94], [4.47, 6.78, 7.32], [0.77, 0.08, 6.92], [6.12, 3.87, 1.45], [7.25, 4.12, 9.41], [5.59, 1.27, 5.45], [3.72, 3.39, 5.47], [0.11, 6.27, 0.37], [3.57, 3.19, 2.28], [5.87, 7.23, 1.53], [4.84, 6.31, 3.84], [1.68, 3.03, 10.15], [1.33, 10.23, 2.41], [8.78, 0.9, 6.1], [9.31, 3.72, 5.01], [8.59, 5.61, 1.81], [4.41, 6.86, 10.02], [0.46, 1.29, 4.61], [0.19, 1.72, 1.54], [3.23, 0.47, 4.26], [7.0, 10.05, 3.86], [8.74, 8.67, 1.7], [3.34, 0.34, 0.94], [7.1, 7.36, 9.63], [5.09, 9.38, 5.71], [9.5, 8.02, 8.85], [9.64, 3.74, 10.73], [1.7, 8.32, 0.62], [5.04, 9.06, 9.05], [2.31, 6.18, 5.56], [8.56, 2.16, 2.56], [9.42, 2.22, 8.41], [1.86, 8.8, 4.78], [8.63, 0.65, 0.3], [6.78, 2.08, 7.58]], "Y": [[3.44, 1.72, 9.88], [10.1, 3.82, 2.14], [1.96, 1.78, 2.73], [5.4, 10.67, 7.49], [2.98, 4.88, 3.7], [5.88, 5.64, 8.62], [0.16, 5.52, 5.34], [8.25, 3.87, 7.03], [7.53, 1.5, 4.3], [7.67, 2.73, 0.46], [2.45, 1.61, 6.1], [8.89, 5.87, 10.25], [0.83, 7.7, 9.45], [3.16, 4.83, 7.16], [10.62, 1.53, 10.17], [6.67, 5.41, 2.93], [3.05, 5.03, 10.59], [9.72, 10.73, 2.2], [0.38, 4.15, 8.64], [5.79, 7.23, 5.63]]}}, "density": {"method": "The volume that VASP's r²SCAN+rVV10 gave after the learned potential's quench.", "known_error": "It was 4% from the measured density (root mean square) in 45 oxide glasses and dense films.", "g_per_cm3": 4.3}, "thermal_conductivity": {"method": "Calculated by the harmonic theory of Allen and Feldman, in r²SCAN+rVV10 without spin, by our plane-wave PAW DFT code. That relaxed the cell's atoms again at its volume, to 0.003 eV/Å, and found its force constants by perturbation theory, at 500 eV and Γ. They were interpolated to 4×4×4 wavevectors, with the long-ranged forces of the Born charges. A mode's diffusivity sums its couplings to the others by the heat flux, and we gave that sum's delta function a Gaussian's standard deviation of 1.3 meV, which is four spacings of the lower half of the modes. The modes have Bose–Einstein statistics, and the structure is frozen at every temperature. Anharmonicity, the long free paths of sound waves, any electrons' heat and a film's interfaces are left out.", "known_error": "It usually reads low, and it failed its check on films. For about 55 bulk oxide glasses at room temperature, it gave a median 0.8 of the measured value, and 0.65 to 1.1 for eight in ten. About a quarter of those were measured as diffusivities, which we multiplied by our own heat capacities. For 19 oxide and nitride films the median was 0.8 too, but that range was 0.5 to 1.6, and it predicted the changes between one laboratory's films no better than assuming none. In–Zn and In–Ga–Zn oxides read 0.45 to 0.75, and no oxide of Hf or Zr could be checked. Other temperatures are nearly unchecked, and the cold values can be much lower still, as Si₃N₄'s was at 100 K.", "at_300_k_w_per_m_k": 0.967, "along_x_y_and_z_at_300_k_w_per_m_k": [1.05, 0.884, 0.967], "by_temperature_w_per_m_k": {"100 K": 0.435, "150 K": 0.635, "200 K": 0.783, "250 K": 0.89, "300 K": 0.967, "400 K": 1.06, "500 K": 1.12, "600 K": 1.15}}, "dielectric_response": {"method": "Perturbation theory in r²SCAN+rVV10 by our DFT code, on a shifted 2×2×2 mesh, with the ions' part from the harmonic modes at Γ. One soft mode can dominate that part in a cell.", "known_error": "These weren't themselves checked against measurements. In 356 oxide cells both constants were a median 2% above those of a method in VASP, whose static constant erred by about 25% against measured oxides. That one was 1.6 to 1.8 times too high for five of nine films with much La or Zr, and only 0.4 to 0.6 of the four highest measured constants, those of Nb₂O₅, SrTa₂O₆, LaLuO₃ and a bismuth borate.", "electronic_dielectric_constant": 4.15, "static_dielectric_constant": 16.5, "mean_born_charges_e": {"Al": 2.65, "N": -2.65, "O": -2.29, "Y": 3.59}}, "run_times": ["r²SCAN+rVV10 relaxation, perturbation theory with a field and Allen–Feldman sums in our DFT code (98 atoms): 411 s on 16 vCPUs (AMD EPYC)."]}